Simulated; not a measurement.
{"step": "MoOBr2* → MoOBr* + Br*", "face": "β-Mo₂N(001)", "about": "Part of a network of reactions for the thermal atomic layer deposition of Mo2N on itself. The slab was cut from the crystal at rev-vdW-DF2's lattice (a = 4.244, c = 7.987 Å), and is 10.3 Å thick, with its lowest 67% of atoms held and Mo and N outermost. In rev-vdW-DF2 it had the lowest surface energy of 12 endings with the film's own formula, of 8 low-index faces that aren't polar, each in its smallest cell. In rev-vdW-DF2's tests of this slab with Cl, CO and an adatom, a finer k-mesh than the energies' moved an energy of adsorption by up to 0.03 eV (1.3%), a wider cell (where the site was the same) by 0.01 eV (0.4%), and more held layers by 0.01 eV (0.6%), where the percentages are of those energies' mean size. In rev-vdW-DF2 3.5% of the bulk crystal's phonon modes are imaginary, down to 125i cm⁻¹, so it may distort, though this slab didn't. By that functional's static energies this ending would take up more N wherever the film is stable, so a lone fragment here binds to a face that would probably be partly covered. Vibrations are taken on a rigid slab, so by the reduced mass the stretch of a bond to one of its N, other than H's, can be a quarter or more too low. The film is taken to be this form of the crystal, though it may grow in another, or be amorphous.", "method": "Plane-wave PAW DFT in our DFT code. rev-vdW-DF2 made the structures and vibrations, from starts that learned potentials proposed, and r²SCAN+rVV10, optB88-vdW and RPBE are single points on those structures. optB88-vdW is close kin to rev-vdW-DF2, so their agreement shows little, and RPBE has no dispersion, so it binds large fragments too weakly. A star marks what is adsorbed. Each fragment is alone in its cell on a clean face, where a film that grows is crowded and rough. Energies are electronic, with no zero-point energy unless they say so. The slab is Mo72N36, with its lowest 72 atoms held, in a cell of 1.08 nm² by 25 Å, with a dipole correction. Its k-mesh is 2×2 shifted for structures and 3×3 shifted for energies, which are extrapolated from a Gaussian smearing of 0.2 eV. Each energy had a search for lower electronic states. rev-vdW-DF2's also tested for a magnet, and the other methods have spin only where it found one. Wavenumbers are with the slab held still, so by the reduced mass the stretch of a bond to one of its atoms is too low, by up to about half where that atom is much the lighter. Reactants and products are each at their lowest found, and apart, from runs that aren't among those timed here. Atoms count as bonded within 1.22 times the sum of their covalent radii plus 0.1 Å, and hollows of different stacking aren't told apart.", "search": "The learned potential PET-MAD began 18 scans and 40 guesses with the bonds half made, and refined the lowest, which it also tried at 24 other places. Another learned potential climbed from 32 copies of the lowest tops. DFT tried 3 of the lowest paths, and a lower one may exist. Moves between sites and conformers are taken to be faster than the step. One calculator jumped between all these structures, which is the likely cause of any warning on its trajectory's energy.", "known_errors": ["Against 15 barriers of small molecules on Ru, Rh, Ir and NiAl, derived from measurements (three are those of functionals that match molecular beams, one of them RPBE), the mean absolute error was 0.41 eV (46% of the mean size) in rev-vdW-DF2, 0.50 (55%) in r²SCAN+rVV10, 0.35 (39%) in optB88-vdW and 0.16 (18%) in RPBE. On average rev-vdW-DF2 put the 7 from the gas 0.56 eV (77%) too low, the 5 splittings on the surface 0.29 eV (31%) too low and the 3 recombinations 0.28 eV (22%) too high. In rev-vdW-DF2, 29 differences between them of over 0.2 eV (0.87 on average) were 58% off, and 86% had the right sign. So rev-vdW-DF2 missed our pass mark (0.2 eV and 25%, with differences under 50% off and 85% right in sign). RPBE met it. Trends between faces are barely tested. No measured case had a halogen, a precursor or a large ligand, or was on Mo or a silicide.", "In all 26 whole reactions that were checked against tabulated enthalpies (of metal halides, carbonyls and RuO₄), all four methods put the way from the gaseous precursor to the film too far uphill, by a mean 1.6 to 1.9 eV a molecule (47% to 57% of the mean size). Their spread doesn't show this error, and how it's shared among the steps is unknown.", "A random 162 steps were searched again on PET-MAD alone, about three times as hard and from another seed. In rev-vdW-DF2 its top was over 0.1 eV lower (about 14% of a typical barrier) in 24, and that much higher in 11. Only 10 of the lower ones were converged saddles that lead to the products, and those were at most 0.5 eV lower.", "As a test of the program alone, VASP made r²SCAN+rVV10 single points on the same structures for 1099 steps of smaller fragments without spin. Its barriers differed from our DFT code's by a mean 0.004 eV (0.6% of their mean size), and by at most 0.03."], "outcome": "The top is a saddle that was converged on DFT's forces, with a negative curvature along its mode. DFT relaxations from its two sides gave the structures before and after it. Those could stop at 0.05 eV/Å, so either may be a shelf and no true minimum.", "top_above_the_reactants_eV": {"rev-vdW-DF2": 0.34, "r²SCAN+rVV10": 0.32, "optB88-vdW": 0.33, "RPBE": 0.4, "range": "0.08 eV, 23% of their mean size (0.02 eV without RPBE)"}, "reaction_energy_eV": {"rev-vdW-DF2": -0.97, "r²SCAN+rVV10": -1.0, "optB88-vdW": -0.94, "RPBE": -0.8, "range": "0.20 eV, 22% of their mean size (0.06 eV without RPBE)", "signs": "agree"}, "rates": {"about": "By transition-state theory, at kT/h over the highest in free energy of the top and the two sides, with no tunnelling, diffusion or count of equivalent paths. Where two fragments meet, a constant is per site, and is to be multiplied by both coverages. The adsorbate's atoms vibrate harmonically on a rigid slab, with imaginary modes and those under 50 cm⁻¹ raised to that, which understates the entropy of what is loosely bound.", "°C": [200, 300, 400], "forward": {"rev-vdW-DF2_zero_point_change_to_the_top_eV": -0.01, "rev-vdW-DF2_prefactor_over_the_top_at_300_°C_per_s": "4.0e+12", "log10_rate_constant_per_s": {"rev-vdW-DF2": [9.2, 9.8, 10.2], "r²SCAN+rVV10": [9.3, 9.9, 10.3], "optB88-vdW": [9.2, 9.8, 10.3], "RPBE": [8.4, 9.2, 9.7], "range": [0.9, 0.7, 0.6], "range_without_RPBE": [0.1, 0.1, 0.1]}}, "backward": {"rev-vdW-DF2_zero_point_change_to_the_top_eV": -0.01, "rev-vdW-DF2_prefactor_over_the_top_at_300_°C_per_s": "3.2e+12", "log10_rate_constant_per_s": {"rev-vdW-DF2": [-1.3, 1.1, 2.8], "r²SCAN+rVV10": [-1.5, 1.0, 2.7], "optB88-vdW": [-0.9, 1.4, 3.1], "RPBE": [-0.2, 2.0, 3.6], "range": [1.3, 1.0, 0.9], "range_without_RPBE": [0.6, 0.4, 0.4]}}}, "in_rev-vdW-DF2": {"apart": {"MoOBr2*": "Mo to 4 Mo; Br to 1 Mo (×2); O to 1 Mo", "MoOBr*": "Mo to 4 Mo; Br to 1 Mo; O to 1 Mo", "Br*": "Br to 4 Mo"}, "along_the_path": {"before": {"eV_against_the_top_on_the_structures_mesh": -0.34, "parting_Mo1–Br3_Å": 2.53, "bonded": "Mo to 4 Mo; Br to 1 Mo (×2); O to 1 Mo"}, "top": {"eV_against_the_top_on_the_structures_mesh": 0.0, "parting_Mo1–Br3_Å": 3.22, "bonded": "Mo to 4 Mo; Br to 1 Mo (×2); O to 1 Mo"}, "after": {"eV_against_the_top_on_the_structures_mesh": -0.33, "parting_Mo1–Br3_Å": 4.48, "bonded": "Mo to 4 Mo; Br to 1 Mo; Br to 3 Mo; O to 1 Mo"}}, "at_the_top": {"bonds_to_the_slab_Å": {"Mo1–Mo(s)": [2.67, 2.68, 2.7, 2.89], "Br2–Mo(s)": [2.7], "Br3–Mo(s)": [2.6], "O4–Mo(s)": [2.02]}, "own_bonds_Å": {"Mo1–Br2": 2.58, "Mo1–O4": 1.8}, "bader_charge_e": -1.02, "bader_charges_e": {"Mo1": 0.91, "Br2": -0.49, "Br3": -0.54, "O4": -0.9}, "work_function_eV": {"clean": 4.15, "with_it": 4.59}, "d_band_centre_of_the_bonded_atoms_when_clean_eV": -0.3, "largest_move_of_a_slab_atom_Å": 0.14, "wavenumbers_cm-1": "70i 41 48 70 110 116 141 155 197 238 404 712", "structure_Å": "Mo1 0.00 0.00 1.53; Br2 -1.18 2.09 2.48; Br3 2.51 -1.92 2.16; O4 -1.21 -1.32 1.71; Mo(s) 1.58 1.59 -0.30; Mo(s) -1.38 -1.37 -0.30; Mo(s) -1.32 1.60 -0.17; Mo(s) 1.62 -1.29 -0.20"}}, "run_times": ["a search for a fragment's poses with the learned potential PET-MAD (112 atoms): 1,157 s on 16 vCPUs (AMD EPYC).", "a search for a step's saddles with the learned potential PET-MAD (112 atoms): 1,231 s on 16 vCPUs (AMD EPYC).", "rev-vdW-DF2 search for a saddle and its ends in our DFT code, with the learned potential PET-MAD choosing the steps, 2 runs (112 atoms): 171 to 10,279 s each on 16 vCPUs (AMD EPYC).", "rev-vdW-DF2 relaxation of a slab in our DFT code (108 atoms): 56 s on 16 vCPUs (AMD EPYC).", "rev-vdW-DF2 single point on a slab in our DFT code, with a search for lower electronic states, 2 runs (108 atoms): 35 to 473 s each on 16 vCPUs (AMD EPYC, Intel Xeon).", "r²SCAN+rVV10 single point on a slab in our DFT code, with a search for lower electronic states, 2 runs (108 to 112 atoms): 332 to 408 s each on 16 vCPUs (Intel Xeon).", "optB88-vdW single point on a slab in our DFT code, with a search for lower electronic states, 2 runs (108 to 112 atoms): 84 to 247 s each on 16 vCPUs (AMD EPYC, Intel Xeon).", "RPBE single point on a slab in our DFT code, with a search for lower electronic states, 2 runs (108 to 112 atoms): 105 to 180 s each on 16 vCPUs (Intel Xeon).", "searches for saddles and their ends with a learned potential, and not DFT (112 atoms): 28 s on one shared H100.", "rev-vdW-DF2 single point on a slab in our DFT code, with a search for lower electronic states (112 atoms): 400 s on 32 vCPUs (AMD EPYC).", "rev-vdW-DF2 force constants of an adsorbate by finite differences in our DFT code (112 atoms): 814 s on 16 vCPUs (AMD EPYC)."]}